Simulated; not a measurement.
{"formula": "SrVO3", "space_group": "Cmcm", "property": "effective masses", "method": {"name": "r²SCAN+U without spin–orbit coupling or phonons, as the bare bands' conductivity masses, averaged over each edge's carriers at 300 K", "program": "The DFT code and BoltzTraP2 26.3.1"}, "notes": ["A carrier's mass is the harmonic mean over directions.", "The distance to the next band is the least at one k-point, among the states within 0.1 eV of the edge.", "A density-of-states mass is that of one band with both spins which would hold as many carriers.", "The moments are held in their order, which a real crystal may have lost at 300 K. Another order, even of nearly the same energy, can halve or double a heavy mass.", "Values are capped at 50 mₑ. A heavier mass is only rough, and the interpolation's noise can make it far too light.", "These masses can depend strongly on the U, and with the same U two codes differed by a quarter in one of our tests. Real carriers in such a crystal may hop as small polarons, which are left out.", "Coordinates of k are in the reciprocal axes of the conventional cell.", "The remaining notes are on the crystal's structure and ground state.", "r²SCAN+U can choose the wrong magnetic order, or give one to a crystal that really has none.", "A U can give moments to a compound with one d electron that really has none, as it does the metal SrVO₃, and VO₂, whose ions really pair."], "caution": "Some of these results are doubtful; see the notes after them.", "values": {"electron_mass_mₑ": 2.0, "electron_masses_by_direction_mₑ": {"along c": 1.1, "along b": 2.0, "along a": 5.9}, "electron_density_of_states_mass_mₑ": 2.0, "effective_density_of_conduction_states_at_300_K_per_cm3": 6.9e+19, "conduction_bottom_at": "near k = (0.17, 0, 0)", "distance_to_the_next_conduction_band_of_its_spin_eV": 0.11, "distance_to_the_conduction_bottom_of_the_other_spin_eV": 0.09, "hole_mass_mₑ": 32, "hole_masses_by_direction_mₑ": {"along c": 18, "along a": 31, "along b": "over 50"}, "hole_density_of_states_mass_mₑ": 24, "effective_density_of_valence_states_at_300_K_per_cm3": 2.9e+21, "valence_top_at": "zone-boundary point k = (0.5, 0.5, 0.5)", "distance_to_the_next_valence_band_of_its_spin_eV": 0.0, "distance_to_the_valence_top_of_the_other_spin_eV": 2.07}, "structure": {"cell": {"a": 5.6, "b": 12.199, "c": 5.352}, "sites": [["Sr", "4c", 0, 0.1096, 0.25], ["V", "4c", 0, 0.4451, 0.25], ["O", "4c", 0, 0.3081, 0.25], ["O", "8e", 0.2802, 0, 0]], "relaxed_in": "r²SCAN+U (U = 1 eV on V)", "starting_structure": "a guess, made by putting other elements into another crystal's structure, and relaxing or resizing it with learned potentials"}, "ground_state": {"method": "r²SCAN+U", "program": "dft", "energy_above_hull_meV_per_atom": 67, "magnetic_order": "ferromagnetic", "kind_of_order_is_decided_in_this_method": false}, "notes_on_the_results": {"notes": ["Holes, whose edge lies at the zone-boundary point k = (0.5, 0.5, 0.5): 18.5 mₑ along c, 30.6 along a and 180 along b, with a harmonic mean of 32.5. Their density-of-states mass, that of one band with both spins which would hold as many carriers as all their valleys do, is 23.6 mₑ. Two bands of one spin meet at the edge, to within 5 meV. The other spin's edge lies about 2.07 eV lower.", "HSE06 puts the conduction bottom at Γ, so the electrons' masses may differ from these.", "The remaining notes are on the crystal's structure and ground state.", "The crystal lies 67 meV per atom above another structure of this formula, one built by analogy with a form of CaVO₃, in space group Cmmm.", "Another structure of this formula, a measured one (COD 1512117) in space group Pm-3m, lies 56 meV per atom below the crystal.", "The magnetic order is undecided, since the lowest states are too close to rank with confidence.", "The gap depends on the order: in r²SCAN+U and on the same k-points, another state, with opposed spins and no net moment, has a gap that is 0.06 eV wider."], "on_the_method": {"known_error": "We have no test on magnets or on bands as narrow as its holes', whose masses depend strongly on the functional and the U, and whose real carriers often hop as small polarons."}}, "run_times": {"this_property": ["r²SCAN+U single point with band energies, 5 runs (10 atoms, 240 k-points, spin-polarised): from 13 s (bands at 62 k-points) to 21 s (bands at 320 k-points) on 16 vCPUs (AMD EPYC), summing to 87 s.", "r²SCAN+U single point with band energies (10 atoms, 240 k-points, bands at 2 k-points, spin-polarised): 16 s on 4 vCPUs (AMD EPYC).", "BoltzTraP2, band interpolation and Boltzmann transport (10 atoms, 7 bands, 559 irreducible k-points): 8 s on 4 vCPUs (AMD EPYC).", "Together these used 25 vCPU-minutes."]}}